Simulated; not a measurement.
{"formula": "VNiRuIr", "space_group": "Pmmm", "property": "orbital make-up of the electronic states", "method": {"name": "r²SCAN, with Löwdin's projections of the states", "program": "our DFT code", "known_error": "In our tests on 61 crystals, our DFT code and VASP agreed within 0.05 eV on a centre and 1 point on a share nine times in ten, but another choice of orbitals often changes a share by 10 to 60% of itself, and typically moves a centre by 0.1 eV, or by 0.3 for an early metal's d and 0.7 for a metal's p."}, "notes": ["Our DFT code projects the states on free atoms' orbitals, made orthogonal by Löwdin's method, and our own script averages over energy, so counts and shares are approximate.", "A shell's centre is the mean energy of the middle 80% of its filled states, over all its element's atoms, and its marks are the means around their 10% and 90% points. Its count includes its share of the bonds, so a formally empty shell has one too.", "Energies are from the Fermi level, and states are counted down to −12 eV, or −17 for V 3d. A shell may have gaps between its marks, so its centre is a mean and needn't be a level. Weight in a distant band can pull a mark far out, and the centre too.", "Densities of states are of both spins, and are converged to about 5%, except beside narrow peaks and in dips. Those at the Fermi level are averaged over about 0.1 eV, so beside a steep edge they take in its tail.", "The rest of the states lies in shells that aren't named, such as most elements' outer s, or in no orbital, as between the atoms. Most metals' empty p shells aren't projected on, so their neighbours' counts and shares take in part of that weight.", "These states are calculated without spin–orbit coupling, which would split Ir 5d."], "values": {"filled_shells": {"V 3d": {"electrons_per_atom": 3.8, "centre_eV": -2.71, "lower_mark_eV": -5.4, "upper_mark_eV": -0.7}, "Ni 3d": {"electrons_per_atom": 8.7, "centre_eV": -2.41, "lower_mark_eV": -4.6, "upper_mark_eV": -1.1}, "Ru 4d": {"electrons_per_atom": 7.3, "centre_eV": -3.14, "lower_mark_eV": -5.6, "upper_mark_eV": -0.8}, "Ir 5d": {"electrons_per_atom": 7.9, "centre_eV": -3.82, "lower_mark_eV": -5.7, "upper_mark_eV": -1.2}}, "states_at_the_fermi_level_per_eV_per_atom": 0.52, "mean_states_per_eV_per_atom_in_ranges_from_the_fermi_level": {"−1.5 to 0 eV": 1.02, "−0.3 to 0 eV": 0.51, "0 to 0.3 eV": 0.64, "0 to 1.5 eV": 1.24}, "shares_at_the_fermi_level_percent": {"Ru 4d": 32, "Ir 5d": 23, "V 3d": 19, "Ni 3d": 18, "the rest": 8}, "states_at_the_fermi_level_per_eV_per_atom_of_its_element": {"V 3d": 0.4, "Ni 3d": 0.38, "Ru 4d": 0.66, "Ir 5d": 0.49}}, "structure": {"cell": {"a": 3.544, "b": 3.754, "c": 3.826}, "sites": [["V", "1a", 0, 0, 0], ["Ni", "1g", 0, 0.5, 0.5], ["Ru", "1f", 0.5, 0.5, 0], ["Ir", "1d", 0.5, 0, 0.5]], "relaxed_in": "r²SCAN", "starting_structure": "a calculated one from the Alexandria database"}, "ground_state": {"method": "r²SCAN", "program": "our DFT code", "energy_above_hull_meV_per_atom": 0, "magnetic_order": "none"}, "notes_on_the_results": {"notes": ["Within 1.5 eV of the Fermi level the density of states, per eV and atom and averaged over about 0.1 eV, is highest (1.93) at +1.10 eV. Within 1.5 eV of the Fermi level it is lowest (0.51) at −0.10 eV."]}, "run_times": {"this_property": ["Our DFT code, r²SCAN single point with density of states (4 atoms, 900 k-points, 5,814-point k-mesh for the density of states): 42 s on 4 vCPUs (AMD EPYC)."]}}